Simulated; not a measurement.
{"formula": "RbCrCl3", "space_group": "P-1", "property": "electric field gradients and quadrupole couplings", "method": {"name": "r²SCAN+U+rVV10 (U = 1 eV on Cr)", "program": "dft", "known_error": "In our tests on 74 crystals, none a known magnet or with a U, 83 quadrupole couplings lay typically 10% from the measured ones, but small ones can be far off, and in four salts with nearly degenerate d orbitals Fe's Mössbauer splittings were mostly 1.6 to 3 times too large."}, "notes": ["The gradients are for atoms at rest. Vzz is the tensor's principal value of largest size. A coupling is the size of eQVzz/h, for the isotope's tabulated quadrupole moment Q (Stone, IAEA, INDC(NDS)-0833, 2021). A site's number counts its element's sites in the structure's order.", "The gradients are those of the magnetic state, whose order, uneven filling of the orbitals or slight distortion can give a site a gradient or an asymmetry that the structure's symmetry forbids. Where it makes a site's atoms differ, the largest is given. An NQR line leaves out the hyperfine field of that order, which would split it.", "The remaining notes are on the crystal's structure and ground state.", "In our tests on five chlorides and bromides, the gap in r²SCAN with a U was up to 1.5 eV too narrow.", "r²SCAN+U+rVV10 can choose the wrong magnetic order, or give one to a crystal that really has none.", "With a U, an order of the d orbitals can distort a crystal far more than it really does."], "caution": "The crystal's structure or ground state is in some doubt; see the notes after the results.", "values": {"sites": {"Rb": {"Vzz_1e21_V_per_m2": 2.81, "asymmetry": 0.47, "isotope": "87Rb", "quadrupole_coupling_size_MHz": 9.06, "highest_NQR_line_MHz": 4.69}, "Cr1": {"Vzz_1e21_V_per_m2": -6.52, "asymmetry": 0.33, "isotope": "53Cr", "quadrupole_coupling_size_MHz": 23.7, "highest_NQR_line_MHz": 12.1}, "Cr2": {"Vzz_1e21_V_per_m2": -6.49, "asymmetry": 0.41, "isotope": "53Cr", "quadrupole_coupling_size_MHz": 23.5, "highest_NQR_line_MHz": 12.1}, "Cl1": {"Vzz_1e21_V_per_m2": 6.23, "asymmetry": 0.71, "Vzz_axis": "towards a neighbouring Cr", "isotope": "35Cl", "quadrupole_coupling_size_MHz": 12.3, "highest_NQR_line_MHz": 6.65}, "Cl2": {"Vzz_1e21_V_per_m2": -7.54, "asymmetry": 0.11, "Vzz_axis": "at 85° to its shortest bond (to Cr)", "isotope": "35Cl", "quadrupole_coupling_size_MHz": 14.9, "highest_NQR_line_MHz": 7.46}, "Cl3": {"Vzz_1e21_V_per_m2": 6.28, "asymmetry": 0.69, "Vzz_axis": "towards a neighbouring Cr", "isotope": "35Cl", "quadrupole_coupling_size_MHz": 12.4, "highest_NQR_line_MHz": 6.68}}}, "structure": {"cell": {"a": 6.209, "b": 6.907, "c": 6.92, "alpha": 61.02, "beta": 89.94, "gamma": 87.79}, "sites": [["Rb", "2i", 0.246, 0.6665, 0.6636], ["Cr", "1a", 0, 0, 0], ["Cr", "1d", 0.5, 0, 0], ["Cl", "2i", 0.1975, 0.165, 0.6652], ["Cl", "2i", 0.2419, 0.1585, 0.1563], ["Cl", "2i", 0.3103, 0.6648, 0.1636]], "relaxed_in": "r²SCAN+U+rVV10 (U = 1 eV on Cr)", "starting_structure": "a calculated one from the Materials Project"}, "ground_state": {"method": "r²SCAN+U+rVV10", "program": "dft", "energy_above_hull_meV_per_atom": 0, "magnetic_order": "antiferromagnetic"}, "notes_on_the_results": {"notes": ["By Löwdin's projections, Cl1's p orbital along the axis of Vzz holds 1.79 electrons, and the two across it 1.92 each on average; Cl2's p orbital along the axis of Vzz holds 1.94 electrons, and the two across it 1.82 each on average; Cl3's p orbital along the axis of Vzz holds 1.79 electrons, and the two across it 1.92 each on average. These counts move charge from anions to cations, so they compare only between sites with like neighbours, and to about 0.03 electron. In our tests an imbalance of under 0.2 electron followed the gradient poorly.", "The remaining notes are on the crystal's structure and ground state.", "The crystal's relaxation began in space group C2/m with 10 atoms in the primitive cell, and didn't keep that symmetry.", "The electrons with a U may settle in several states, and this is the lowest that a search found in this cell."]}, "run_times": {"this_property": ["r²SCAN+U+rVV10 single point with electric field gradients (20 atoms, 72 k-points, spin-polarised): 45 s on 16 vCPUs (AMD EPYC).", "r²SCAN+U+rVV10 single point (20 atoms, 72 k-points, spin-polarised): 51 s on 16 vCPUs (AMD EPYC).", "Together these used 26 vCPU-minutes."]}}